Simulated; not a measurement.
{"formula": "Ca3Pt2Sb3", "space_group": "Cmcm", "property": "Mössbauer parameters", "of": {"nucleus": "121Sb"}, "method": {"name": "r²SCAN", "program": "dft", "known_error": "In our tests its isomer shifts missed 16 measured ones by 0.5 mm/s on average, and its quadrupole couplings missed 83 measured ones of various elements, three of them Sb's, by 10% in the median."}, "notes": ["The parameters are for atoms at rest. Velocities are for the γ ray of 37.13 keV. The coupling is eQVzz, for the ground level's tabulated quadrupole moment Q of −543 mb (Stone, IAEA, INDC(NDS)-0833, 2021). A site's number counts its element's sites in the structure's order.", "The isomer shift is against InSb, from the density at the nucleus by a straight line that is fitted to the measured shifts of 16 sites. In our tests that line put InSb itself at +0.47 mm/s, and not at zero. How well it ranks similar crystals hasn't been tested.", "Spin–orbit coupling is left out, which can move the gradients at and beside Pt and Sb. In our tests it moved some heavy elements' by next to nothing, and Bi's in Bi₂Se₃ by over half.", "Where the asymmetry is near 1, the signs and Vzz's axis say little."], "values": {"sites": {"Sb1": {"isomer_shift_mm_per_s": 1.67, "quadrupole_coupling_mm_per_s": -5.64, "Vzz_1e21_V_per_m2": 12.9, "asymmetry": 0.88, "Vzz_axis": "along c"}, "Sb2": {"isomer_shift_mm_per_s": 0.71, "quadrupole_coupling_mm_per_s": -10.77, "Vzz_1e21_V_per_m2": 24.6, "asymmetry": 0.2, "Vzz_axis": "along b"}}, "mean_isomer_shift_mm_per_s": 1.03}, "structure": {"cell": {"a": 4.615, "b": 11.014, "c": 15.298}, "sites": [["Ca", "4c", 0, 0.1343, 0.25], ["Ca", "8f", 0, 0.4126, 0.1111], ["Pt", "8f", 0, 0.3035, 0.6027], ["Sb", "4c", 0, 0.8362, 0.25], ["Sb", "8f", 0, 0.1269, 0.0338]], "relaxed_in": "r²SCAN", "starting_structure": "a calculated one from the Alexandria database"}, "ground_state": {"method": "r²SCAN", "program": "dft", "energy_above_hull_meV_per_atom": 25, "magnetic_order": "none"}, "notes_on_the_results": {"notes": ["By Löwdin's projections, Sb1's valence shell holds 1.55 s and 4.01 p electrons, of which the p orbital along the axis of Vzz holds 1.24 electrons, and the two across it 1.39 each on average; Sb2's valence shell holds 1.61 s and 3.62 p electrons, of which the p orbital along the axis of Vzz holds 1.02 electrons, and the two across it 1.30 each on average. These counts move charge from anions to cations, so they compare only between sites with like neighbours, and to about 0.03 electron. In our tests such counts followed large changes of a gradient, but not always those of about 10%. In a few test crystals an s electron was worth about −19 mm/s of shift, and a p electron +1."]}, "run_times": {"this_property": ["r²SCAN single point with electric field gradients, 2 runs (16 atoms): 19 s (288 k-points) and 24 s (480 k-points) on 16 vCPUs (AMD EPYC).", "r²SCAN single point (16 atoms, 288 k-points): 25 s on 16 vCPUs (AMD EPYC).", "Together these used 18 vCPU-minutes."]}}